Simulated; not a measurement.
{"formula": "BaZn(CO3)F2", "space_group": "P6_3/m", "property": "surface energy and band edges", "of": {"face": "(1 0 -1 0)", "termination": "half a plane of Ba, with O at 0.44 Å beneath it as cut"}, "method": {"name": "r²SCAN on a slab, with HSE06 for the band edges that are marked so", "program": "dft", "known_error": "In our tests on ten faces, ionisation energies were on average 0.4 eV off in HSE06 and 0.8 in r²SCAN, and up to 1.1 and 1.7 too low (MgO), and seven faces' affinities 0.3 and 0.4 eV off on average, and up to 0.9 and 1.2; the surface energy is untested."}, "notes": ["The band edges are the crystal's own, and leave out the face's states in the gap.", "The cut leaves half of one plane on each side, and a face that ends in a whole plane can have very different values.", "The cut breaks 12.6 Ba–F (2.84 Å), 12.6 Ba–O (2.95 Å) and 4.2 Zn–O (2.02 Å) bonds per nm², for the two new faces together.", "The slab is bare and stoichiometric. A learned potential (PET-OMat) chose its cut and starting positions, from which r²SCAN relaxed it, with its middle held. A reconstruction may have been missed.", "The remaining notes are on the crystal's structure and ground state.", "The gap in r²SCAN is typically 20 to 30% too narrow, by our tests."], "caution": "Some of these results are doubtful; see the notes after them.", "structure": {"cell": {"a": 4.853, "c": 9.812}, "sites": [["Ba", "2b", 0, 0, 0], ["Zn", "2c", "1/3", "2/3", 0.25], ["C", "2d", "2/3", "1/3", 0.25], ["O", "6h", 0.3777, 0.1036, 0.25], ["F", "4f", "1/3", "2/3", 0.0456]], "relaxed_in": "r²SCAN", "starting_structure": "a measured one from the Crystallography Open Database", "slab": {"atoms": 160, "thickness_A": 21.0, "surface_cell": {"a": 9.71, "b": 9.81, "gamma": 90.0}}}, "values": {"surface_energy_J_per_m2": 0.77, "ionisation_energy_eV": 6.25, "electron_affinity_eV": 0.46, "ionisation_energy_hse06_eV": 7.23, "electron_affinity_hse06_eV": 0.09, "gap_at_face_eV": 4.61, "filled_surface_states_above_valence_top_eV": 0.8, "empty_surface_states_below_conduction_bottom_eV": 0.37, "tensile_surface_stress_averaged_over_directions_N_per_m": 0.1, "outer_atoms_move_out_from_slab_middle_A": {"Ba": -0.27}}, "ground_state": {"method": "r²SCAN", "program": "dft", "energy_above_hull_meV_per_atom": 0, "magnetic_order": "none"}, "notes_on_the_results": {"notes": ["Relaxing moves F atoms by up to 1.7 Å, so the values are of a face that has rearranged, and may no longer end as it was cut.", "The lowest of the face's empty states lies only 0.83 eV under the vacuum level, and so may reach well outside the face."]}, "run_times": {"this_property": ["The learned potential PET-OMat, first guess at the structure, which DFT may not use (16 atoms): 10 s on 4 vCPUs (AMD EPYC).", "The learned potential PET-OMat, screening and relaxations of candidate slabs, 3 runs (at most 128 atoms): from 4.2 min (1 face) to 29 min (14 faces) on 16 vCPUs, summing to 41 min.", "r²SCAN single point, 9 runs: from 11 s (32 atoms, 54 k-points) to 78 s (160 atoms, 9 k-points, cell with vacuum) on 16 vCPUs (AMD EPYC), summing to 4.5 min.", "r²SCAN single point, 4 runs: from 8 s (16 atoms, 75 k-points) to 33 s (32 atoms, 25 k-points, cell with vacuum) on 4 vCPUs (AMD EPYC), summing to 85 s.", "r²SCAN relaxation in a fixed cell, 6 runs (cell with vacuum): from 14 s (32 atoms, 16 k-points, 4 steps) to 2.9 min (160 atoms, 4 k-points, 7 steps) on 16 vCPUs (AMD EPYC), summing to 7.3 min.", "r²SCAN single point with band energies, 3 runs (cell with vacuum): from 31 s (48 atoms, 25 k-points, bands at 14 k-points) to 3.7 min (160 atoms, 9 k-points, bands at 12 k-points) on 16 vCPUs (AMD EPYC), summing to 5.9 min.", "r²SCAN single point with band energies, 2 runs (16 atoms, bands at 1 k-point): 7 s (32 k-points) and 8 s (75 k-points) on 4 vCPUs (AMD EPYC).", "HSE06 single point with band energies (16 atoms, 32 k-points, bands at 1 k-point): 16 s on 16 vCPUs (AMD EPYC).", "HSE06 single point, 2 runs (cell with vacuum): 84 s (32 atoms, 9 k-points) and 12 min (64 atoms, 3 k-points) on 16 vCPUs (AMD EPYC).", "HSE06 single point (96 atoms, 4 k-points, cell with vacuum): 2.8 min on 16 vCPUs (AMD EPYC).", "Together these used 20 vCPU-hours.", "These runs were for 3 cuts of its faces together."]}}